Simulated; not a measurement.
{"material": "amorphous Si₇₄B₂₁Zr₅ oxide", "nominal_atomic_percent": {"B": 7.25, "O": 65.46, "Si": 25.56, "Zr": 1.73}, "how_its_cells_were_made": "The learned potential PET-MAD-S 1.6 cooled 6 melts of about 101 atoms (starting temperature 4400 to 4500 K) at 120 K/ps, with its pressure corrected to DFT's, to 45% of their starting temperature, and then to 300 K in a few ps. VASP, in r²SCAN+rVV10 without spin, then relaxed each glass's atoms and volume at 0 K. Springs kept the hot anions from pairing. So fast a quench leaves more disorder than a real glass has, and the composition may really crystallise or unmix.", "caution": "Some of these results are doubtful; see the notes after them.", "cell": "Number 2 of 6. One cell's values scatter about the glass's.", "atoms_in_the_cell": {"B": 6, "O": 65, "Si": 26, "Zr": 2}, "structure": {"method": "A learned potential's quench, last relaxed in r²SCAN+rVV10 by our DFT code.", "cubic_cell_side_angstrom": 11.325, "positions_angstrom": {"B": [[2.72, 11.29, 7.59], [6.48, 10.55, 0.87], [11.12, 5.41, 0.41], [10.99, 7.8, 9.57], [3.13, 5.31, 3.21], [6.29, 11.26, 8.67]], "O": [[1.28, 8.25, 1.73], [10.75, 4.77, 5.33], [9.83, 2.05, 0.61], [5.8, 9.63, 0.11], [5.41, 0.98, 8.73], [6.77, 2.27, 10.57], [10.07, 10.78, 0.66], [7.6, 0.24, 8.32], [4.32, 0.51, 4.68], [2.09, 10.75, 8.68], [0.72, 1.09, 1.49], [1.83, 0.24, 3.73], [9.89, 8.56, 5.38], [2.77, 6.04, 8.82], [3.77, 10.63, 7.06], [4.38, 5.52, 10.94], [9.04, 0.66, 2.72], [4.41, 3.11, 9.52], [11.28, 8.33, 10.79], [8.5, 7.32, 3.46], [2.02, 6.68, 6.52], [2.71, 3.56, 0.09], [7.5, 2.59, 1.76], [0.27, 5.25, 7.82], [10.79, 5.33, 1.65], [6.01, 0.52, 1.01], [6.79, 3.3, 8.24], [0.69, 7.72, 8.64], [9.72, 3.18, 3.06], [2.92, 7.93, 3.7], [4.67, 7.83, 9.72], [9.84, 9.46, 2.87], [7.76, 6.38, 7.77], [2.84, 3.66, 6.74], [5.71, 8.02, 3.19], [6.25, 11.22, 6.22], [2.31, 1.12, 7.02], [2.95, 1.07, 10.55], [1.77, 5.78, 3.11], [5.14, 3.2, 0.97], [3.29, 1.44, 2.32], [5.25, 5.82, 7.21], [9.35, 3.87, 7.48], [7.27, 4.5, 6.03], [2.5, 7.4, 11.03], [11.31, 7.36, 3.69], [8.24, 8.86, 7.43], [7.92, 1.99, 6.27], [7.62, 10.11, 1.5], [4.0, 10.11, 2.75], [0.15, 5.54, 10.57], [6.65, 6.84, 5.3], [0.32, 2.82, 6.83], [7.47, 9.23, 4.83], [7.27, 8.06, 9.8], [3.73, 5.23, 4.39], [8.9, 10.96, 6.08], [4.67, 9.27, 5.16], [3.74, 5.06, 2.05], [1.25, 2.97, 3.3], [0.34, 0.63, 10.31], [9.72, 7.51, 9.19], [1.83, 2.84, 8.99], [5.84, 10.01, 8.88], [1.95, 10.02, 11.2]], "Si": [[4.03, 4.33, 0.66], [9.11, 10.56, 1.96], [3.44, 0.19, 3.37], [9.03, 2.15, 2.05], [7.87, 3.41, 7.04], [1.83, 11.27, 10.18], [6.74, 5.92, 6.61], [1.5, 7.41, 3.06], [5.87, 2.45, 9.25], [1.82, 2.6, 7.39], [4.77, 10.76, 5.81], [4.32, 8.79, 3.66], [6.32, 2.11, 0.79], [2.96, 2.63, 10.11], [8.64, 9.37, 5.97], [10.89, 0.83, 0.39], [9.89, 8.15, 3.8], [3.59, 6.68, 10.11], [1.36, 6.43, 7.98], [8.26, 7.7, 8.57], [5.88, 8.86, 10.0], [10.81, 4.21, 6.85], [7.69, 0.48, 6.71], [1.66, 1.53, 2.69], [1.42, 8.51, 0.14], [7.06, 7.82, 4.11]], "Zr": [[11.2, 4.38, 3.44], [3.53, 5.42, 6.34]]}}, "density": {"method": "The volume that VASP's r²SCAN+rVV10 gave after the learned potential's quench.", "known_error": "It was 4% from the measured density (root mean square) in 45 oxide glasses and dense films.", "g_per_cm3": 2.31}, "thermal_conductivity": {"method": "Calculated by the harmonic theory of Allen and Feldman, in r²SCAN+rVV10 without spin, by our plane-wave PAW DFT code. That relaxed the cell's atoms again at its volume, to 0.003 eV/Å, and found its force constants by perturbation theory, at 500 eV and Γ. They were interpolated to 4×4×4 wavevectors, with the long-ranged forces of the Born charges. A mode's diffusivity sums its couplings to the others by the heat flux, and we gave that sum's delta function a Gaussian's standard deviation of 1.6 meV, which is four spacings of the lower half of the modes. The modes have Bose–Einstein statistics, and the structure is frozen at every temperature. Anharmonicity, the long free paths of sound waves, any electrons' heat and a film's interfaces are left out.", "known_error": "It usually reads low, and it failed its check on films. For about 55 bulk oxide glasses at room temperature, it gave a median 0.8 of the measured value, and 0.65 to 1.1 for eight in ten. About a quarter of those were measured as diffusivities, which we multiplied by our own heat capacities. For 19 oxide and nitride films the median was 0.8 too, but that range was 0.5 to 1.6, and it predicted the changes between one laboratory's films no better than assuming none. In–Zn and In–Ga–Zn oxides read 0.45 to 0.75, and no oxide of Hf or Zr could be checked. Other temperatures are nearly unchecked, and the cold values can be much lower still, as Si₃N₄'s was at 100 K.", "at_300_k_w_per_m_k": 0.729, "along_x_y_and_z_at_300_k_w_per_m_k": [0.862, 0.719, 0.605], "by_temperature_w_per_m_k": {"100 K": 0.381, "150 K": 0.512, "200 K": 0.605, "250 K": 0.675, "300 K": 0.729, "400 K": 0.805, "500 K": 0.855, "600 K": 0.889}}, "dielectric_response": {"method": "Perturbation theory in r²SCAN+rVV10 by our DFT code, on a shifted 2×2×2 mesh, with the ions' part from the harmonic modes at Γ. One soft mode can dominate that part in a cell.", "known_error": "These weren't themselves checked against measurements. In 356 oxide cells both constants were a median 2% above those of a method in VASP, whose static constant erred by about 25% against measured oxides. That one was 1.6 to 1.8 times too high for five of nine films with much La or Zr, and only 0.4 to 0.6 of the four highest measured constants, those of Nb₂O₅, SrTa₂O₆, LaLuO₃ and a bismuth borate.", "electronic_dielectric_constant": 2.23, "static_dielectric_constant": 4.13, "mean_born_charges_e": {"B": 2.21, "O": -1.63, "Si": 3.23, "Zr": 4.15}}, "notes_on_the_results": {"caution": ["In this cell, as last relaxed in r²SCAN+rVV10 by our DFT code, boron has only two neighbours within 2 Å at 1 of 6 sites. The learned potential's fast quench often leaves such atoms, which a real glass needn't have. In r²SCAN+rVV10, cells with them typically have a harmonic mode at 1,800 to 2,100 cm⁻¹, which cells without them lack."]}, "run_times": ["r²SCAN+rVV10 relaxation, perturbation theory with a field and Allen–Feldman sums in our DFT code (99 atoms): 450 s on 16 vCPUs (AMD EPYC)."]}